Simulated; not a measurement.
{"formula": "Mn(SO2)2(AsF6)2", "space_group": "Fdd2", "property": "lattice thermal conductivity", "of": {"temperature_K": 600}, "method": {"name": "the phonons' Boltzmann equation with three-phonon, four-phonon and isotope scattering but none by spins, and wave-like tunnelling between branches, on forces from r²SCAN+U", "program": "The DFT code, phono3py 4.13 and FourPhonon 1.3, with our own scripts for the force constants", "known_error": "In our tests near 300 K, some in PBEsol, crystals that were too anharmonic for this method or had imaginary modes came out at 0.3 to 4 times the measured value."}, "notes": ["The forces are those of the antiferromagnetic state that was calculated, at 0 K. Heat that the spins carry is left out, and so is their scattering of phonons. That scattering would lower the lattice's part, above all where the spins are disordered. In our test at 300 K, MnF₂, MnO and MnTe, and NiO and Fe₂O₃ with a U, came out at 0.7 to 1.4 times their measured conductivities, but Cr₂O₃ at 3.4 times.", "An element's sites are numbered in the order in which the structure lists them.", "Wavevectors q are in the reciprocal axes of the conventional cell.", "The remaining notes are on the crystal's structure and ground state.", "In our tests on five chlorides and bromides, the gap in r²SCAN with a U was up to 1.5 eV too narrow. We have tested no fluoride, whose gap may be several eV too narrow.", "r²SCAN+U can choose the wrong magnetic order, or give one to a crystal that really has none."], "caution": "Some of these results are doubtful; see the notes after them.", "structure": {"cell": {"a": 15.06, "b": 18.086, "c": 9.063}, "sites": [["Mn", "8a", 0, 0, 0.0061], ["As", "16b", 0.0893, 0.1927, 0.946], ["S", "16b", 0.0943, 0.1536, 0.4628], ["O", "16b", 0.0649, 0.1054, 0.3477], ["O", "16b", 0.0871, 0.4571, 0.6728], ["F", "16b", 0.0033, 0.2031, 0.0699], ["F", "16b", 0.0168, 0.1834, 0.802], ["F", "16b", 0.0708, 0.4278, 0.0846], ["F", "16b", 0.0838, 0.0951, 0.9812], ["F", "16b", 0.0854, 0.4486, 0.3491], ["F", "16b", 0.0964, 0.2873, 0.9234]], "relaxed_in": "r²SCAN+U (U = 1.7 eV on Mn)", "starting_structure": "a measured one from the Crystallography Open Database"}, "values": {"conductivity_W_per_m_K": null}, "ground_state": {"method": "r²SCAN+U", "program": "dft", "energy_above_hull_meV_per_atom": 27, "magnetic_order": "antiferromagnetic"}, "notes_on_the_results": {"notes": ["The conductivity isn't settled, since at 600 K the calculated widths of its phonons are on average 61.6% of their frequencies, counting none as over 100%, and we trust this perturbation theory only up to 8%. Without four-phonon scattering, whose calculated rates are unsure once they are so high, the mean width would be 21.4%. The fitted force constants give no imaginary phonon.", "The solution itself came to 2.83 W/(m K), as a mean over directions. That and the figures below may be far off, and count as no values. In our tests, crystals that were too anharmonic mostly came out at 0.4 to 0.9 times their measured conductivities, but CuI at 4 times. The force constants were fitted to the forces in 70 randomly displaced supercells, with Born charges found by perturbation theory with PBEsol+U, on the crystal as relaxed in that, with a U of 3.9 eV on Mn.", "By direction, the solution came to 2.47 W/(m K) along a, 2.82 along b and 3.20 along c.", "The heat capacity is 2.58 MJ/(m³ K). In displacements as large as classical thermal motion's, the cubic forces are 21% of the harmonic ones. The strongest bonds set that figure, which says little of a loosely held atom. Over all the modes, most of which carry little heat, the phonons' widths are on average 61.6% of their frequencies, and would be 21.4% without four-phonon scattering. Four-phonon collisions make 74% of the scattering of those that carry the heat.", "Half of the heat is carried by phonons below 367 cm⁻¹, and nine tenths below 561, in a spectrum that reaches 1342 and whose widest gap runs from 752 to 1140. Half is carried by free paths of over 0.06 nm, in modes that hold 4.0% of the heat capacity. Half is carried by phonons that are faster than 0.43 km/s, and half by those that live longer than 0.18 ps. These medians follow whichever modes still carry the heat, so more scattering can raise them.", "By frequency, in steps of 100 cm⁻¹ from zero, the shares of the heat are 27, 3, 8, 40, 2, 11 and 5%, with 4% above 700. By branch, counted from the lowest at each wavevector, the first 6 carry 9, 8, 3, 0, 0 and 0%, and the other 120 together 79%.", "These are the 8 modes with the largest shares of the heat on this mesh of 180 wavevectors, each with its number of equivalent wavevectors, its frequency, speed and lifetime, and their joint share: branch 2 at q = (0, 0, 1/5), ×2, 11 cm⁻¹, 1.5 km/s, 0.43 ps, 3.5%; branch 1 at q = (0, 1/3, 0), ×2, 9 cm⁻¹, 1.5 km/s, 0.29 ps, 1.8%; branch 1 at q = (1/3, 0, 0), ×2, 12 cm⁻¹, 1.5 km/s, 0.20 ps, 1.8%; branch 1 at q = (1/3, 1/3, 0), ×4, 13 cm⁻¹, 1.3 km/s, 0.17 ps, 1.7%; branch 3 at q = (0, 0, 1/5), ×2, 13 cm⁻¹, 1.8 km/s, 0.13 ps, 1.6%; branch 2 at q = (1/3, 0, 1/5), ×4, 17 cm⁻¹, 1.5 km/s, 0.10 ps, 1.4%; branch 2 at q = (1/3, 1/3, 0), ×4, 15 cm⁻¹, 1.3 km/s, 0.12 ps, 1.3%; branch 110 at q = (0, 2/3, 1/5), ×4, 688 cm⁻¹, 1.3 km/s, 0.19 ps, 1.2%. The modes nearest Γ also stand for the longer waves that the mesh misses, so their shares, and those of the lowest frequencies, depend on the mesh. The four-phonon rates are sampled at random, so the lifetime and share of a mode that is scattered mostly that way can be far off.", "It would be 1% higher without four-phonon scattering, the same with one isotope of each element, and the same by relaxation times. Tunnelling between modes gives 100% of it, or 2.8 W/(m K), which is left out of the shares of the heat above. In grains of 100 nm, whose walls scatter every phonon, it is 2.83 W/(m K), or 100% as much. That includes 2.8 W/(m K) of tunnelling, which was calculated again with the walls' scattering added to the modes' widths. Of the heat in those grains, tunnelling aside, half is carried below 367 cm⁻¹ and nine tenths below 561, and the lowest three branches carry 20%. With tunnelling, the conductivity within such a grain is 2.47 W/(m K) along a, 2.82 along b and 3.20 along c. Tunnelling isn't calculated again for the mean values without four-phonon scattering and with one isotope of each element, but is held at 2.8 W/(m K).", "By the fitted force constants, the lowest optical mode at Γ is 26 cm⁻¹, with 84% of its kinetic energy on F (29% on F2 and 19% on F1) and 11% on As; and the lowest mode of the waves that double the cell, at q = (1/2, 1/2, 1/2), is 17 cm⁻¹, with 54% of its kinetic energy on F (18% on F3 and 13% on F2) and 22% on As. Under 40 cm⁻¹ the fit can be off by tens of cm⁻¹, and can hide a weak instability. A mode can be low because its atoms are heavy, so these shares needn't show which atom is held most loosely.", "At 600 K its phonons are strongly damped. Heat then also shifts their frequencies, which is left out, and can change the value by a third or more. The widths and the four-phonon share may be too high, and the conductivity too low, since the crystal has stiff bonds, with phonons up to 1342 cm⁻¹, and where such bonds swing, as in a molecular ion, this method can overstate four-phonon scattering.", "In its harmonic spectrum, by frozen waves, a mode at Γ or on the zone's boundary is too soft, beside the calculation's noise, to be sure of its frequency or that it's real."]}, "run_times": {"this_property": ["Drawing of randomly displaced supercells: 5 s on 4 vCPUs (Intel Xeon).", "r²SCAN+U single point, 74 runs (spin-polarised): from 15 s (126 atoms, 1 k-point) to 2.1 min (210 atoms, 4 k-points) on 16 vCPUs, summing to 66 min.", "PBEsol+U single point, 2 runs (42 atoms, spin-polarised): 23 s (16 k-points) and 70 s (4×4×4 k-mesh) on 16 vCPUs (AMD EPYC).", "PBEsol+U relaxation, 2 runs (42 atoms, 16 k-points, spin-polarised): 25 s (2 steps) and 65 s (10 steps) on 16 vCPUs (AMD EPYC).", "PBEsol+U single point with band energies, 2 runs (42 atoms, 4×4×4 k-mesh, spin-polarised): 57 s (bands at 5 k-points) and 2.4 min (bands at 68 k-points) on 16 vCPUs (AMD EPYC).", "PBEsol+U DFPT permittivity and Born charges with their ground state (42 atoms, 3×3×3 k-mesh, further k-points of its own for the field's response, spin-polarised): 2.7 min on 16 vCPUs (AMD EPYC).", "phono3py and FourPhonon, phonon Boltzmann transport with three-phonon scattering and randomly sampled four-phonon processes, after a fit of force constants to given forces (42 atoms, 180 three-phonon q-points): 17 min on 16 vCPUs (Intel Xeon).", "Together these used 24 vCPU-hours."]}}